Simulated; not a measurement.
{"formula": "Ir4SnSi3", "space_group": "Pm", "property": "electric field gradients and quadrupole couplings", "method": {"name": "r²SCAN", "program": "dft", "known_error": "These runs use's own PAW data, which differ from the ground state's."}, "notes": ["The gradients are for atoms at rest. Vzz is the tensor's principal value of largest size. A coupling is the size of eQVzz/h, for the isotope's tabulated quadrupole moment Q (Stone, IAEA, INDC(NDS)-0833, 2021). A site's number counts its element's sites in the structure's order.", "Spin–orbit coupling is left out, which can move the gradients at and beside Ir and Sn. In our tests it moved some heavy elements' by next to nothing, and Bi's in Bi₂Se₃ by over half."], "caution": "Some of these results are doubtful; see the notes after them.", "values": {"sites": {"Ir1": {"Vzz_1e21_V_per_m2": 22.8, "asymmetry": 0.98, "isotope": "191Ir", "quadrupole_coupling_size_MHz": 449, "highest_NQR_line_MHz": 258}, "Ir2": {"Vzz_1e21_V_per_m2": 20.4, "asymmetry": 0.52, "Vzz_axis": "along b", "isotope": "191Ir", "quadrupole_coupling_size_MHz": 403, "highest_NQR_line_MHz": 211}, "Ir3": {"Vzz_1e21_V_per_m2": 21.0, "asymmetry": 0.37, "Vzz_axis": "along b", "isotope": "191Ir", "quadrupole_coupling_size_MHz": 414, "highest_NQR_line_MHz": 212}, "Ir4": {"Vzz_1e21_V_per_m2": 19.6, "asymmetry": 0.74, "Vzz_axis": "along b", "isotope": "191Ir", "quadrupole_coupling_size_MHz": 387, "highest_NQR_line_MHz": 210}, "Sn": {"Vzz_1e21_V_per_m2": -12.9, "asymmetry": 0.35}, "Si1": {"Vzz_1e21_V_per_m2": -2.2, "asymmetry": 0.55}, "Si2": {"Vzz_1e21_V_per_m2": 4.62, "asymmetry": 0.97}, "Si3": {"Vzz_1e21_V_per_m2": -4.43, "asymmetry": 0.68}}}, "structure": {"cell": {"a": 5.588, "b": 3.486, "c": 6.389, "beta": 90.96}, "sites": [["Ir", "1a", 0, 0, 0], ["Ir", "1a", 0.4911, 0, 0.0574], ["Ir", "1b", 0.0234, 0.5, 0.5506], ["Ir", "1b", 0.4975, 0.5, 0.4314], ["Sn", "1a", 0.6895, 0, 0.6869], ["Si", "1a", 0.1917, 0, 0.3397], ["Si", "1b", 0.2979, 0.5, 0.8519], ["Si", "1b", 0.8201, 0.5, 0.1938]], "relaxed_in": "r²SCAN", "starting_structure": "a calculated one from the Open Quantum Materials Database"}, "ground_state": {"method": "r²SCAN", "program": "dft", "energy_above_hull_meV_per_atom": 105, "magnetic_order": "none"}, "notes_on_the_results": {"notes": ["By Löwdin's projections in the DFT code, Ir1's d orbitals hold 8.15 electrons, and dxy + dx²−y² − (dxz + dyz)/2 − dz² is −0.07, with z along the axis of Vzz; Ir2's d orbitals hold 8.11 electrons, and dxy + dx²−y² − (dxz + dyz)/2 − dz² is −0.07, with z along the axis of Vzz; Ir3's d orbitals hold 8.18 electrons, and dxy + dx²−y² − (dxz + dyz)/2 − dz² is −0.09, with z along the axis of Vzz. These counts move charge from anions to cations, so they compare only between sites with like neighbours, and to about 0.03 electron. A positive imbalance makes Vzz more positive, but uneven p orbitals, which aren't counted, often outweigh it.", "The gradient at Ir1, Ir2, Ir3 and Ir4 is less sure than the known error says.", "At Sn, Si1, Si2 and Si3, a coarser mesh of k-points may change the gradient by up to a quarter, or by 0.04 × 10²¹ V/m² where it is small.", "Where the asymmetry is near 1, Vzz's sign and axis say little."]}, "run_times": {"this_property": ["r²SCAN single point with electric field gradients (8 atoms, 3,168 k-points): 2.4 min on 16 vCPUs (Intel Xeon).", "r²SCAN single point with electric field gradients on a coarser k-mesh as a check (8 atoms, 1,456 k-points): 1.8 min on 4 vCPUs (Intel Xeon).", "r²SCAN single point (8 atoms, 672 k-points): 22 s on 16 vCPUs (Intel Xeon).", "Together these used 52 vCPU-minutes."]}}